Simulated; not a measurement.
{"formula": "MnVSe3", "space_group": "P2_1/m", "property": "magnetic moments under pressure", "method": {"name": "r²SCAN, from cells of slightly less and more volume with the shape and atoms relaxed, at 0 K", "program": "dft", "known_error": "In our tests of r²SCAN on three strongly magnetic metals, the net moment's fall with pressure was within 12% of the measured one in two of them, but three times too small in YFe₂, and in 29 crystals whose d ln m/d ln V was 1 or more, another meta-GGA found no magnetic order in half, and typically differed by a factor of two in the rest."}, "notes": ["r²SCAN can give V, Cr or Mn moments that are too large, or that the real metal lacks, and may then make it far too soft. In one test, on ten metals in which a third or more of the atoms were of those elements and had at least 1 μB, three bulk moduli were 24 to 43% below the measured ones, and the rest within 18%.", "The remaining notes are on the crystal's structure and ground state.", "Without a U, r²SCAN can turn an insulating sulfide or selenide with moments into a metal, as r²SCAN did GaV₄S₈ in our tests, though most such metals had no gap in HSE06 either.", "r²SCAN can give a metal moments that are too large, or that the real one lacks, and can choose the wrong order."], "caution": "Some of these results are doubtful; see the notes after them.", "structure": {"cell": {"a": 6.484, "b": 3.688, "c": 8.854, "beta": 103.05}, "sites": [["Mn", "2e", 0.2224, 0.25, 0.4794], ["V", "2e", 0.3803, 0.25, 0.8576], ["Se", "2e", 0.5388, 0.25, 0.3396], ["Se", "2e", 0.7478, 0.25, 0.9942], ["Se", "2e", 0.9942, 0.25, 0.6817]], "relaxed_in": "r²SCAN", "starting_structure": "a calculated one from the Alexandria database"}, "values": {"log_moment_slope_with_log_volume": 0.31, "hydrostatic_bulk_modulus_GPa": 55.6}, "ground_state": {"method": "r²SCAN", "program": "dft", "energy_above_hull_meV_per_atom": 25, "magnetic_order": "ferromagnetic"}, "notes_on_the_results": {"notes": ["With 2% less and more volume (steps of 0.02 in ln V), and the shape and atoms relaxed, in the same magnetic order, the pressure changes by +1.18 and −1.05 GPa, which is a bulk modulus of 55.6 GPa. Each 1% of volume changes a by 0.40%, b by 0.27% and c by 0.38%, and the angles too.", "The integral of the spin density's size, which is 1.39 μB per atom, changes by −0.63% when squeezed and by +0.62% when stretched, so d ln m/d ln V is 0.31. The net moment doesn't change.", "Its elastic constants didn't settle whether the structure is mechanically stable, and these results are for it with its symmetry kept."]}, "run_times": {"this_property": ["r²SCAN relaxation in a fixed cell, 7 runs (10 atoms, 440 k-points, spin-polarised): from 37 s (2 steps) to 2.5 min (3 steps) on 16 vCPUs, summing to 9.8 min."]}}